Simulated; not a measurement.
{"formula": "MgCo3In2", "space_group": "P4/mmm", "property": "magnetocrystalline anisotropy and orbital moments", "method": {"name": "r²SCAN with spin–orbit coupling, in the projected form, by second variation, summed by tetrahedra", "program": "dft", "known_error": "On 20 ferromagnetic metals in our tests, given their measured structures and orders, it had the measured easy direction for 16 and the anisotropy constant within a factor of two for 10, but another order can reverse its sign. r²SCAN has no unique form for spins that can tilt. On 60 random magnets with small cells, in the DFT code but with smearing, older PAW data and coarser k-meshes, the spin–orbit part in its multicollinear form, which we trust less, differed from the projected form's by a median of 21%, and had the other sign for 6. In the projected form, second variation came within 10% of self-consistent runs for 56 of the 58 of those that had both."}, "notes": ["The anisotropy is for 0 K, and includes the dipolar energy. We haven't tested the orbital moments against measurements.", "The remaining notes are on the crystal's structure and ground state.", "r²SCAN puts the magnetic metals Cr, Fe and Co too low in energy beside many of their compounds, so one that has been made can seem unstable, most of all where that element is among its competing phases.", "r²SCAN can give a metal moments that are too large, or that the real one lacks, and can choose the wrong order."], "caution": "The crystal's structure or ground state is in some doubt; see the notes after the results.", "structure": {"cell": {"a": 3.154, "c": 9.191}, "sites": [["Mg", "1a", 0, 0, 0], ["Co", "1d", 0.5, 0.5, 0.5], ["Co", "2h", 0.5, 0.5, 0.1669], ["In", "2g", 0, 0, 0.3289]], "relaxed_in": "r²SCAN", "starting_structure": "a guess, made by putting other elements into a known structure and scaling its cell"}, "values": {"anisotropy_constant_MJ_per_m3": 0.77, "anisotropy_energy_meV_per_magnetic_atom": 0.15, "easy_axis": "a", "hard_axis": "c", "direction_is_clear_of_the_k_point_error": true, "orbital_moments_μB": {"spins along a": {"Co1": 0.095, "Co2": 0.084}, "spins along b": {"Co1": 0.076, "Co2": 0.073}}}, "ground_state": {"method": "r²SCAN", "program": "dft", "energy_above_hull_meV_per_atom": 227, "magnetic_order": "antiferromagnetic"}, "notes_on_the_results": {"notes": ["In the calculated order, spins are opposed in all of the Co1–Co2 pairs at 3.06 Å and in all of the Co2–Co2 pairs at 3.07 Å. An element's sites are numbered as they come in the structure. The real crystal's pattern can be another.", "Spin–orbit coupling is added to the collinear state by second variation. In r²SCAN the spin moments within atomic spheres are Co1 ±1.46, Co2 ±1.55 μB.", "The easiest direction is a. Spins along b cost 0.147 meV per magnetic atom more, and along c, the hardest, 0.176. The barrier between the first two is K = 0.77 MJ/m³, to within about 0.02 from the k-points and how they are summed. The order has less symmetry than the crystal, and this is for the domain whose spins are reversed by the shortest step along b and kept by that along a.", "In meV per magnetic atom, the energy along b less that along a is made of +0.142 from spin–orbit coupling in second variation with smearing, −0.008 from removing the smearing and +0.013 from the dipolar fields between the atoms (without a sample's shape). Half the change in each element's spin–orbit energy is Mg −0.001, Co +0.127, In +0.011. That splits what two elements cause together equally between them, and would add up to the first part if second order were exact.", "Orbital moments are means over a site's atoms, projected on orthogonalised (Löwdin) atomic orbitals, in second variation, and positive where parallel to the atom's spin.", "The dipolar part is summed over the spin density of the run without spin–orbit coupling. It leaves out each atom's field on itself, taking an atom to be all the points that lie nearest to it. With touching spheres as the atoms, it would be +0.010 meV per magnetic atom, in place of +0.013.", "In its projected form, r²SCAN sees the spin density only along the direction that is being tested, so a tilt of the spins away from that direction has no exchange field.", "The finest k-mesh has 1,920 points. The directions' energies are summed on it by tetrahedra, which have no smearing but converge more slowly with the k-mesh. The density, the spin and orbital moments and the elements' shares have a Gaussian smearing of 0.1 eV. The PAW data and the cutoff, of 561 eV, are the defaults of the DFT code.", "The remaining notes are on the crystal's structure and ground state.", "In its magnetic order, a distortion strains the crystal by up to 1.7%, which is averaged out in the structure that is given."]}, "run_times": {"this_property": ["r²SCAN single point (12 atoms, 240 k-points, spin-polarised): 24 s on 8 vCPUs (Intel Xeon).", "NumPy and SciPy, dipolar sum over the spin density: 5 s on 8 vCPUs (Intel Xeon).", "r²SCAN single point with force-theorem magnetic anisotropy, continued from the converged state (12 atoms, 240 k-points, 1,920-point k-mesh for the non-self-consistent bands, spin-polarised): 3.9 min on 8 vCPUs (Intel Xeon).", "Together these used 35 vCPU-minutes."]}}